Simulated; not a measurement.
{"formula": "BiFeO4", "space_group": "I4_1/a", "property": "magnetocrystalline anisotropy and orbital moments", "method": {"name": "r²SCAN with spin–orbit coupling, by second variation with a local stand-in for r²SCAN's exchange–correlation kernel in the spins' response", "program": "dft", "known_error": "On insulators with first-row d³ or high-spin d⁵ ions in our tests, it missed the measured anisotropy by up to 0.35 meV per magnetic atom."}, "notes": ["The finest k-mesh has 3,456 points, with 85 empty bands and a smearing of 0.1 eV.", "In the calculated order, spins are opposed in all of the Fe–Fe pairs at 3.71 Å and in none at 5.03 Å. The real crystal's pattern can be another.", "The remaining notes are on the crystal's structure and ground state.", "In our tests on oxides, the gap in r²SCAN with a U missed measured ones by 0.5 eV on average, and was about as often too wide as too narrow.", "r²SCAN+U can choose the wrong magnetic order, or give one to a crystal that really has none."], "caution": "Some of these results are doubtful; see the notes after them.", "values": {"anisotropy_constant_MJ_per_m3": null}, "structure": {"origin_choice": 2, "cell": {"a": 5.026, "c": 10.91}, "sites": [["Bi", "4a", 0, 0.25, 0.125], ["Fe", "4b", 0, 0.25, 0.625], ["O", "16f", 0.2024, 0.014, 0.2911]], "relaxed_in": "r²SCAN+U (U = 2.5 eV on Fe)", "starting_structure": "a calculated one from the Alexandria database"}, "ground_state": {"method": "r²SCAN+U", "program": "dft", "energy_above_hull_meV_per_atom": 126, "magnetic_order": "antiferromagnetic"}, "notes_on_the_results": {"notes": ["None of the figures below is given as a value, since r²SCAN loses the gap that the crystal has in its ground state.", "Spin–orbit coupling is added to the collinear state by second variation. In r²SCAN the spin moments within atomic spheres are Fe ±3.67, O ±0.08 μB. This calculation leaves out the U, so its moments and gap differ from the ground state's.", "The spins come out lying in the plane at right angles to c. Along c they cost 0.090 meV per magnetic atom more, so K = −0.209 MJ/m³, to within about 0.002 from the k-points and their smearing.", "Orbital moments within atomic spheres, in second variation, with the spins along c and then along a, and positive where parallel to the atom's spin: Fe 0.013 and 0.013 μB.", "The remaining notes are on the crystal's structure and ground state.", "Another structure of this formula, one built by analogy with a form of FeSbO₄, in space group Cmmm, lies 85 meV per atom below the crystal."]}, "run_times": {"this_property": ["r²SCAN single point with force-theorem magnetic anisotropy (12 atoms, 128 k-points, spin-polarised): 83 s on 4 vCPUs (AMD EPYC).", "r²SCAN single point with force-theorem magnetic anisotropy, 2 runs (12 atoms, 432 k-points, spin-polarised): 62 s and 3.6 min (3,456-point k-mesh for the non-self-consistent bands) on 16 vCPUs (AMD EPYC).", "pymatgen, Ewald sums of magnetic dipoles: 2 s on 4 vCPUs (AMD EPYC).", "Together these used 79 vCPU-minutes."]}}